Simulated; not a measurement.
{"formula": "K4Nb2S11", "space_group": "Pca2_1", "property": "formation and cohesive energy", "units": {"formation energy": "eV per atom", "cohesive energy": "eV per atom"}, "notes": ["The measured volume is a single paper's, mostly at room temperature, and other papers' can differ from it by 1 or 2%.", "These energies are for 0 K, without zero-point motion, and without spin–orbit coupling unless their method names it.", "The starting structure is a measured one from the Crystallography Open Database, with 68 atoms in the primitive cell.", "A method without structure_from relaxed the crystal itself. Its time sums all of its runs on this crystal, with any search of magnetic orders. A method with structure_from starts from that ground state, whose runs its time leaves out, and so does one with relaxed_again_from, which then relaxes the crystal by its own method. Runs on elements and free atoms, which many crystals share, are mostly left out too. Machines differ, so like runs' times can differ severalfold. K-points are counted before symmetry."], "calculated": {"the local density approximation": [{"method": "LDA", "program": "our DFT code", "notes": ["Its PAW files were made for PBE, and in tests two programs' LDA formation energies typically differed by 0.01 eV per atom, and by 0.02 in oxides."], "values": {"formation energy": -0.969}, "volume_above_measured_percent": -8.3, "vCPU_hours": 1.7, "longest_run": "Our DFT code, LDA single point (68 atoms, 6 k-points, spin-polarised): 1.7 min on 16 vCPUs (Intel Xeon)"}], "GGAs": [{"method": "BLYP", "program": "our DFT code", "values": {"formation energy": -0.985}, "volume_above_measured_percent": 16.2, "vCPU_hours": 1.7, "longest_run": "Our DFT code, BLYP single point with band energies (68 atoms, 6 k-points, bands at 44 k-points): 2.2 min on 16 vCPUs (Intel Xeon)"}, {"method": "PBE", "program": "VASP 6.6.1", "values": {"formation energy": -0.925}, "volume_above_measured_percent": 7.2}, {"method": "PBE", "program": "our DFT code", "values": {"formation energy": -0.928}, "volume_above_measured_percent": 7.3, "vCPU_hours": 2.0, "longest_run": "Our DFT code, PBE single point with band energies (68 atoms, 6 k-points, bands at 44 k-points): 2.5 min on 16 vCPUs (Intel Xeon)"}, {"method": "PBEsol", "program": "our DFT code", "values": {"formation energy": -0.938}, "volume_above_measured_percent": -1.4, "vCPU_hours": 1.3, "longest_run": "Our DFT code, PBEsol single point with band energies (68 atoms, 6 k-points, bands at 26 k-points): 93 s on 16 vCPUs (AMD EPYC)"}, {"method": "PBEsol", "program": "VASP 6.6.1", "values": {"formation energy": -0.936}, "volume_above_measured_percent": -1.4}, {"method": "revPBE", "program": "our DFT code", "values": {"formation energy": -0.888}, "volume_above_measured_percent": 17.2, "vCPU_hours": 2.2, "longest_run": "Our DFT code, revPBE single point with band energies (68 atoms, 6 k-points, bands at 35 k-points): 3.0 min on 16 vCPUs (Intel Xeon)"}, {"method": "RPBE", "program": "our DFT code", "values": {"formation energy": -0.888}, "volume_above_measured_percent": 18.8, "vCPU_hours": 2.4, "longest_run": "Our DFT code, RPBE single point with band energies (68 atoms, 6 k-points, bands at 35 k-points): 3.1 min on 16 vCPUs (Intel Xeon)"}], "GGAs with dispersion forces": [{"method": "BEEF-vdW", "program": "VASP 6.6.1", "values": {"formation energy": -0.961}, "volume_above_measured_percent": 8.1}, {"method": "optB86b-vdW", "program": "VASP 6.6.1", "values": {"formation energy": -0.995}, "volume_above_measured_percent": -1.6}, {"method": "optB88-vdW", "program": "VASP 6.6.1", "values": {"formation energy": -1.034}, "volume_above_measured_percent": -0.4}, {"method": "PBE+D3", "program": "our DFT code", "values": {"formation energy": -0.96}, "volume_above_measured_percent": -2.6, "vCPU_hours": 1.8, "longest_run": "Our DFT code, PBE+D3 single point with band energies (68 atoms, 6 k-points, bands at 29 k-points): 2.6 min on 16 vCPUs (Intel Xeon)"}, {"method": "rev-vdW-DF2", "program": "VASP 6.6.1", "values": {"formation energy": -0.984}, "volume_above_measured_percent": -1.2}, {"method": "revPBE+D3", "program": "our DFT code", "values": {"formation energy": -0.965}, "volume_above_measured_percent": -3.7, "vCPU_hours": 1.5, "longest_run": "Our DFT code, revPBE+D3 single point with band energies (68 atoms, 8 k-points, bands at 29 k-points): 1.9 min on 16 vCPUs (Intel Xeon)"}, {"method": "rVV10", "program": "VASP 6.6.1", "values": {"formation energy": -0.982}, "volume_above_measured_percent": -0.4}, {"method": "vdW-DF-cx", "program": "VASP 6.6.1", "values": {"formation energy": -0.977}, "volume_above_measured_percent": -1.4}, {"method": "vdW-DF2", "program": "VASP 6.6.1", "values": {"formation energy": -1.067}, "volume_above_measured_percent": 7.3}, {"method": "vdW-DF3-opt2", "program": "VASP 6.6.1", "values": {"formation energy": -0.987}, "volume_above_measured_percent": -2.6}], "meta-GGAs": [{"method": "LAK", "program": "VASP 6.6.1", "values": {"formation energy": -1.105}, "volume_above_measured_percent": 1.9}, {"method": "MS2", "program": "VASP 6.6.1", "values": {"formation energy": -1.005}, "volume_above_measured_percent": 3.0}, {"method": "revTPSS", "program": "VASP 6.6.1", "notes": ["In our tests this functional took one or more elements, which it isn't run on, to energies that seem too low by over 0.1 eV per atom. A compound could do the same."], "values": {"formation energy": -0.962}, "volume_above_measured_percent": 4.4}, {"method": "r²SCAN", "program": "our DFT code", "values": {"formation energy": -1.079, "cohesive energy": 3.95}, "volume_above_measured_percent": 2.3, "vCPU_hours": 1.8, "longest_run": "Our DFT code, r²SCAN single point (68 atoms, 6 k-points, spin-polarised): 1.8 min on 16 vCPUs (Intel Xeon)"}, {"method": "r²SCAN", "program": "VASP 6.6.1", "values": {"formation energy": -1.083, "cohesive energy": 3.93}, "volume_above_measured_percent": 2.2}, {"method": "r²SCAN+D3", "program": "our DFT code", "values": {"formation energy": -1.086}, "volume_above_measured_percent": -1.8, "vCPU_hours": 1.6, "longest_run": "Our DFT code, r²SCAN+D3 single point with band energies (68 atoms, 6 k-points, bands at 31 k-points): 2.2 min on 16 vCPUs (Intel Xeon)"}, {"method": "r²SCAN+D4", "program": "our DFT code", "values": {"formation energy": -1.078}, "volume_above_measured_percent": -0.1, "vCPU_hours": 1.7, "longest_run": "Our DFT code, r²SCAN+D4 single point with band energies (68 atoms, 6 k-points, bands at 29 k-points): 2.0 min on 16 vCPUs (AMD EPYC)"}, {"method": "r²SCAN+rVV10", "program": "our DFT code", "values": {"formation energy": -1.081, "cohesive energy": 4.09}, "volume_above_measured_percent": -1.6, "vCPU_hours": 1.3, "longest_run": "Our DFT code, r²SCAN+rVV10 single point (68 atoms, 45 k-points): 71 s on 16 vCPUs (AMD EPYC)"}, {"method": "r²SCAN-L", "program": "VASP 6.6.1", "notes": ["In our tests this functional took one or more elements, which it isn't run on, to energies that seem too low by over 0.1 eV per atom. A compound could do the same."], "values": {"formation energy": -1.055}, "volume_above_measured_percent": 1.0}, {"method": "SCAN", "program": "VASP 6.6.1", "values": {"formation energy": -1.078}, "volume_above_measured_percent": 0.6}], "hybrid functionals": [{"method": "B3LYP", "program": "our DFT code", "values": {"formation energy": -1.077}, "volume_above_measured_percent": 11.9, "vCPU_hours": 6.9, "longest_run": "Our DFT code, B3LYP relaxation (68 atoms, 4 k-points, 8 steps): 4.8 min on 32 vCPUs (AMD EPYC)"}, {"method": "HSE06", "program": "our DFT code", "values": {"formation energy": -1.015}, "volume_above_measured_percent": 5.3, "vCPU_hours": 5.7, "longest_run": "Our DFT code, HSE06 relaxation (68 atoms, 4 k-points, 7 steps): 3.0 min on 32 vCPUs (AMD EPYC)"}, {"method": "HSE06", "program": "VASP 6.6.1", "values": {"formation energy": -1.009}, "volume_above_measured_percent": 5.2}, {"method": "HSE06+D3", "program": "our DFT code", "values": {"formation energy": -1.045}, "volume_above_measured_percent": -5.8, "vCPU_hours": 5.1, "longest_run": "Our DFT code, HSE06+D3 relaxation (68 atoms, 4 k-points, 9 steps): 3.8 min on 32 vCPUs (Intel Xeon)"}, {"method": "HSEsol", "program": "our DFT code", "values": {"formation energy": -1.028}, "volume_above_measured_percent": -0.7, "vCPU_hours": 18, "longest_run": "Our DFT code, HSEsol relaxation (68 atoms, 4 k-points, 6 steps): 24 min on 32 vCPUs (AMD EPYC)"}, {"method": "PBE0", "program": "our DFT code", "values": {"formation energy": -1.028}, "volume_above_measured_percent": 5.1, "vCPU_hours": 9.0, "longest_run": "Our DFT code, PBE0 relaxation (68 atoms, 4 k-points, 8 steps): 8.0 min on 32 vCPUs (Intel Xeon)"}, {"method": "r²SCAN0", "program": "our DFT code", "values": {"formation energy": -1.124}, "volume_above_measured_percent": 1.7, "vCPU_hours": 5.1, "longest_run": "Our DFT code, r²SCAN0 relaxation (68 atoms, 4 k-points, 7 steps): 3.4 min on 32 vCPUs (AMD EPYC)"}, {"method": "r²SCANh", "program": "our DFT code", "values": {"formation energy": -1.098}, "volume_above_measured_percent": 2.1, "vCPU_hours": 5.8, "longest_run": "Our DFT code, r²SCANh relaxation (68 atoms, 4 k-points, 7 steps): 4.0 min on 32 vCPUs (Intel Xeon)"}]}, "without_a_value": [{"methods": ["AM05 in VASP"], "why": "It ran, and gave no value of this that we count. Its report says: Elemental S couldn't be calculated in AM05, so there is no formation energy."}, {"methods": ["r²SCAN in ABINIT"], "why": "It gave no result. Our own script stopped ABINIT's run of band energies, because its log had been silent for 30 minutes. But ABINIT logs only the first k-point of such a run, so it was probably still working. That is listed as an error, though the stop was ours."}, {"methods": ["OFR2 in VASP"], "why": "Our set-up doesn't run it."}]}